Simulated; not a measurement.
{"formula": "Ba3Te2S", "space_group": "P-3m1", "property": "band gap under pressure", "method": {"name": "r²SCAN+rVV10, from cells of slightly less and more volume with the shape and atoms relaxed, at 0 K", "program": "dft", "known_error": "In our tests of r²SCAN on nine mostly stiff crystals without moments, the gap's dE/d ln V was on average 1.0 eV from the measured one and its dE/dP 7 meV per GPa, though a soft crystal's error per GPa can be many times that."}, "notes": ["The slopes leave out spin–orbit coupling, which can change them.", "The remaining notes are on the crystal's structure and ground state.", "The gap in r²SCAN+rVV10 is typically 20 to 30% too narrow, by our tests.", "With spin–orbit coupling a gap in r²SCAN+rVV10 is usually too narrow, so it needn't be nearer the real one than the gap without."], "structure": {"cell": {"a": 4.8, "c": 11.829}, "sites": [["Ba", "1a", 0, 0, 0], ["Ba", "2d", "1/3", "2/3", 0.3535], ["Te", "2d", "1/3", "2/3", 0.8234], ["S", "1b", 0, 0, 0.5]], "relaxed_in": "r²SCAN+rVV10", "starting_structure": "a calculated one from the Open Quantum Materials Database"}, "values": {"gap_slope_with_pressure_meV_per_GPa": -56.7, "gap_slope_with_log_volume_eV": 2.05, "least_direct_gap_slope_with_log_volume_eV": 2.09, "hydrostatic_bulk_modulus_GPa": 36.2}, "ground_state": {"method": "r²SCAN+rVV10", "program": "dft", "energy_above_hull_meV_per_atom": 28, "band_gap_eV": 1.87, "band_gap_with_spin_orbit_eV": 1.63, "magnetic_order": "none"}, "notes_on_the_results": {"notes": ["With 2% less and more volume (steps of 0.02 in ln V), and the shape and atoms relaxed, the pressure changes by +0.76 and −0.69 GPa, which is a bulk modulus of 36.2 GPa. Each 1% of volume changes a by 0.34% and c by 0.33%.", "The r²SCAN+rVV10 gap changes by −42 meV when squeezed and by +40 meV when stretched, so dE/d ln V is 2.05 eV and dE/dP is −56.7 meV per GPa.", "The least direct gap changes by −43 meV when squeezed and by +41 meV when stretched, so its dE/d ln V is 2.09 eV and its dE/dP is −57.7 meV per GPa."]}, "run_times": {"this_property": ["r²SCAN+rVV10 relaxation in a fixed cell, 5 runs (6 atoms, 243 k-points): from 6 s (2 steps) to 10 s (4 steps) on 16 vCPUs (AMD EPYC), summing to 40 s.", "r²SCAN+rVV10 single point with band energies, 3 runs (6 atoms, 50 k-points, bands at 15 k-points): 7 s each on 4 vCPUs (AMD EPYC), summing to 21 s.", "Together these used 12 vCPU-minutes."]}}